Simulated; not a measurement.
{"formula": "LaNiIr2Al4", "space_group": "R-3m", "property": "Mössbauer parameters", "of": {"nucleus": "193Ir"}, "method": {"name": "r²SCAN", "program": "dft", "known_error": "These runs use's own PAW data, which differ from the ground state's."}, "notes": ["Spin–orbit coupling is left out, which can move the gradients at and beside Ir. In our tests it moved some heavy elements' by next to nothing, and Bi's in Bi₂Se₃ by over half."], "structure": {"cell": {"a": 4.183, "c": 27.035}, "sites": [["La", "3a", 0, 0, 0], ["Ni", "3b", 0, 0, 0.5], ["Ir", "6c", 0, 0, 0.2282], ["Al", "6c", 0, 0, 0.1341], ["Al", "6c", 0, 0, 0.4103]], "relaxed_in": "r²SCAN", "starting_structure": "a calculated one from the Alexandria database"}, "values": {"sites": {"Ir": {"isomer_shift_mm_per_s": 0.8, "quadrupole_splitting_mm_per_s": 0.41, "Vzz_1e21_V_per_m2": 2.66, "asymmetry": 0, "Vzz_axis": "along c (towards a neighbouring Al)"}}}, "ground_state": {"method": "r²SCAN", "program": "dft", "energy_above_hull_meV_per_atom": 45, "magnetic_order": "none"}, "notes_on_the_results": {"notes": ["The parameters are for atoms at rest. Velocities are for the γ ray of 73 keV. The splitting has the sign of eQVzz, for the ground level's tabulated quadrupole moment Q of +751 mb (Stone, IAEA, INDC(NDS)-0833, 2021).", "At Ir, a coarser mesh of k-points changes the quadrupole splitting by 0.02 mm/s.", "By Löwdin's projections in the DFT code, Ir's d orbitals hold 8.24 electrons, and dxy + dx²−y² − (dxz + dyz)/2 − dz² is −0.01, with z along the axis of Vzz. These counts move charge from anions to cations, so they compare only between sites with like neighbours, and to about 0.03 electron. A positive imbalance makes Vzz more positive, but uneven p orbitals, which aren't counted, often outweigh it.", "The isomer shift is against Ir metal, from the density at the nucleus by a straight line that is fitted to the measured shifts of 7 sites. So few sites make the known error itself unsure, and five of them are complex ions, which we calculated in salts of our own choice."]}, "run_times": {"this_property": ["r²SCAN single point with electric field gradients (8 atoms, 3,267 k-points): 1.7 min on 4 vCPUs (Intel Xeon).", "r²SCAN single point with electric field gradients on a coarser k-mesh as a check (8 atoms, 1,350 k-points): 22 s on 4 vCPUs (Intel Xeon).", "r²SCAN single point (8 atoms, 722 k-points): 24 s on 4 vCPUs (Intel Xeon).", "Together these used 9.9 vCPU-minutes."]}}